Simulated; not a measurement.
{"formula": "CaAl2Se2S2", "space_group": "Cccm", "property": "surface energy and band edges", "of": {"face": "(0 1 1)", "termination": "SeS, with Al at 1.14 Å beneath it as cut"}, "method": {"name": "r²SCAN on a slab, with HSE06 for the band edges that are marked so", "program": "dft", "known_error": "In our tests on ten faces, ionisation energies were on average 0.4 eV off in HSE06 and 0.8 in r²SCAN, and up to 1.1 and 1.7 too low (MgO), and seven faces' affinities 0.3 and 0.4 eV off on average, and up to 0.9 and 1.2; the surface energy is untested."}, "notes": ["The cut breaks 4.4 Ca–S (3.11 Å) and 4.4 Ca–Se (3.11 Å) bonds per nm², for the two new faces together.", "The slab is bare and stoichiometric. A learned potential (PET-OMat) chose its cut and starting positions, from which r²SCAN relaxed it, with its middle held. A reconstruction may have been missed.", "The remaining notes are on the crystal's structure and ground state.", "The gap in r²SCAN is typically 20 to 30% too narrow, by our tests."], "values": {"surface_energy_J_per_m2": 0.21, "ionisation_energy_eV": 6.77, "electron_affinity_eV": 2.99, "ionisation_energy_hse06_eV": 7.1, "electron_affinity_hse06_eV": 2.79, "gap_at_face_eV": 3.77, "tensile_surface_stress_averaged_over_directions_N_per_m": 1.3, "outer_atoms_move_out_from_slab_middle_A": {"S": 0.03, "Se": 0.15}}, "structure": {"cell": {"a": 6.097, "b": 10.327, "c": 10.559}, "sites": [["Ca", "4a", 0, 0, 0.25], ["Al", "8l", 0.0075, 0.2639, 0], ["Se", "8k", 0.25, 0.25, 0.3289], ["S", "8l", 0.227, 0.0849, 0]], "relaxed_in": "r²SCAN", "starting_structure": "a calculated one, made by putting other elements into a structure from the Materials Project or the Crystallography Open Database and relaxing it with the learned potential PET-OMat", "slab": {"atoms": 70, "thickness_A": 18.5, "surface_cell": {"a": 6.1, "b": 14.77, "gamma": 90.0}}}, "ground_state": {"method": "r²SCAN", "program": "dft", "energy_above_hull_meV_per_atom": 15, "magnetic_order": "none"}, "run_times": {"this_property": ["The learned potential PET-OMat, first guess at the structure, which DFT may not use (14 atoms): 11 s on 4 vCPUs (Intel Xeon).", "The learned potential PET-OMat, screening and relaxations of candidate slabs, 4 runs (at most 128 atoms): from 31 s (1 face) to 5.3 min (12 faces) on 16 vCPUs, summing to 10 min.", "r²SCAN relaxation in a fixed cell (42 atoms, 6 k-points, cell with vacuum, 4 steps): 18 s on 16 vCPUs (AMD EPYC).", "r²SCAN single point, 2 runs: 14 s (14 atoms, 56 k-points) and 43 s (42 atoms, 8 k-points, cell with vacuum) on 4 vCPUs (Intel Xeon 6975P-C).", "r²SCAN relaxation in a fixed cell, 5 runs (cell with vacuum): from 19 s (28 atoms, 6 k-points, 4 steps) to 81 s (70 atoms, 6 k-points, 6 steps) on 16 vCPUs (Intel Xeon), summing to 4.3 min.", "r²SCAN single point, 10 runs: from 10 s (14 atoms, 72 k-points) to 4.6 min (84 atoms, 27 k-points, cell with vacuum) on 16 vCPUs (Intel Xeon), summing to 13 min.", "r²SCAN single point, 4 runs: from 36 s (28 atoms, 24 k-points) to 66 s (28 atoms, 8 k-points, cell with vacuum) on 4 vCPUs (Intel Xeon), summing to 3.1 min.", "r²SCAN single point with band energies, 3 runs (8 k-points, bands at 14 k-points, cell with vacuum): from 96 s (56 atoms) to 2.4 min (70 atoms) on 16 vCPUs (Intel Xeon), summing to 5.9 min.", "r²SCAN single point with band energies, 2 runs (14 atoms, bands at 1 k-point): 11 s (18 k-points) and 13 s (24 k-points) on 4 vCPUs (Intel Xeon).", "HSE06 single point with band energies (14 atoms, 18 k-points, bands at 6 k-points): 20 s on 16 vCPUs (Intel Xeon).", "HSE06 single point, 3 runs (cell with vacuum): from 28 s (28 atoms, 4 k-points) to 90 s (56 atoms, 3 k-points) on 16 vCPUs, summing to 3.2 min.", "Together these used 10 vCPU-hours.", "These runs were for 4 cuts of its faces together."]}}